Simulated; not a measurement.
{"formula": "Be3N2", "space_group": "Ia-3", "property": "electronic permittivity and Born charges", "method": {"name": "HSE06 perturbation theory, with the ions held, on the structure from r²SCAN", "program": "dft", "known_error": "In our tests of HSE06 on 19 crystals without moments, the electronic permittivity was typically 2% from the measured one, and at worst 35% too low."}, "notes": ["The indices and the reflectance, at normal incidence, hold well below the gap and above the vibrations, and the polarisability is by Clausius and Mossotti's relation.", "Tensors have x along a and y in the plane of a and b, and a Born tensor is that of the atom at its site's listed position, with a row for each direction of the field. An element's sites are numbered in the structure's order.", "The structure's stability wasn't tested in HSE06.", "The remaining notes are on the crystal's structure and ground state.", "The gap in r²SCAN is typically 20 to 30% too narrow, by our tests."], "structure": {"cell": {"a": 8.114}, "sites": [["Be", "48e", 0.1043, 0.1361, 0.6302], ["N", "8a", 0, 0, 0], ["N", "24d", 0.271, 0, 0.25]], "relaxed_in": "r²SCAN", "starting_structure": "a measured one from the Crystallography Open Database"}, "values": {"electronic_permittivity": 4.29, "refractive_index": 2.07, "principal_refractive_indices": [2.071, 2.071, 2.071], "birefringence": 0.0, "reflectance_below_the_gap": 0.122, "electronic_polarisability_Å3_per_formula_unit": 4.17, "electronic_permittivity_tensor": [[4.29, 0, 0], [0, 4.29, 0], [0, 0, 4.29]], "born_charges_e": [{"site": "Be", "mean": 1.72, "tensor": [[1.64, 0, -0.08], [-0.1, 1.66, 0.12], [-0.07, 0.13, 1.86]]}, {"site": "N1", "mean": -2.61, "tensor": [[-2.61, 0.32, 0.18], [0.18, -2.61, 0.32], [0.32, 0.18, -2.61]]}, {"site": "N2", "mean": -2.57, "tensor": [[-2.51, 0, 0], [0, -2.53, -0.21], [0, -0.32, -2.66]]}]}, "ground_state": {"method": "r²SCAN", "program": "dft", "energy_above_hull_meV_per_atom": 0, "magnetic_order": "none"}, "run_times": {"this_property": ["HSE06 single point (40 atoms, 2×2×2 k-mesh): 8 s on 16 vCPUs (AMD EPYC).", "HSE06 DFPT permittivity and Born charges with their ground state (40 atoms, 2×2×2 k-mesh, further k-points of its own for the field's response): 30 s on 16 vCPUs (AMD EPYC).", "Together these used 10 vCPU-minutes."]}}